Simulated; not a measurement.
{"property": "how strain changes a point defect's energies", "host": "hcp Ru", "formula": "Ru", "defect": "Rh on a site of Ru", "symbol": "Rh_Ru", "method": "Plane-wave PAW DFT, in a supercell of 96 sites with 6×6×6 k-points, Methfessel–Paxton smearing of 0.2 eV and the defect's own symmetry, at 0 K and without vibrations, dispersion or spin–orbit coupling. It started on that site and was rattled and relaxed, and no other site was searched. PBEsol relaxed the atoms to 0.005 eV/Å without strain, and to 0.01 at each strain of the series. r²SCAN and RPBE each moved the atoms again, without strain. Each method has its own lattice and elastic constants, and its cutoff's middle is 390 eV in PBEsol, 450 eV in r²SCAN and 390 eV in RPBE. Each relaxed cell was searched for lower electronic states of that symmetry. A strained one starts from the unstrained structure and magnetic order, so another form may come lower under strain. Dipoles come from the stress less the perfect supercell's, averaged over the defect's own symmetry.", "known_error": "On about 4×4×4 k-points the main method (PBEsol, or RPBE in Fe, Co and Ni) missed 63 measured volumes of solutes and vacancies in elemental metals by just over 25% of their mean size on average, with every clear sign right, which narrowly fails a mark that was set beforehand. It was worst in iron and for both vacancies that were checked, whose contractions came out about twice the measured ones. No compound was checked. The series' departures from straight lines depend on the k-mesh, and are unsure.", "definitions": "Strain and stress are positive in tension. The conventional cell's a lies along x and its b in the plane of x and y, and tensors are listed as xx, yy, zz, yz, xz and xy. The elastic dipole is minus the formation energy's slope in the strain, with the atoms' chemical potentials fixed. The relaxation volume is that energy's slope in the pressure, where 1 Å³ is 6.24 meV/GPa. It's the crystal's change of volume at a fixed number of sites. An atom's listed neighbours are only its nearest, and may leave out bonds that are over about a tenth longer. Under biaxial strain the crystal is a film on the named plane with a free face, and under uniaxial stress a bar along the named direction with free sides, both by linear elasticity.", "notes": ["In this host the slopes under biaxial strain or uniaxial stress may depend on the k-mesh. In three of eight repeats on a finer k-mesh in non-cubic metals, a single defect's slope under biaxial strain or uniaxial stress moved by 12 to 17%, while its volume held."], "host_crystal": {"space_group": "P6_3/mmc", "a_b_c_Å": {"PBEsol": [2.691, 2.691, 4.247], "r²SCAN": [2.704, 2.704, 4.262], "RPBE": [2.734, 2.734, 4.312]}, "volume_per_atom_Å3": {"PBEsol": 13.32, "r²SCAN": 13.49, "RPBE": 13.96}, "bulk_modulus_GPa": {"PBEsol": 347, "r²SCAN": 338, "RPBE": 296}, "elastic_constants_in_PBEsol_GPa": {"C11": 630, "C12": 203, "C13": 189, "C33": 711, "C44": 209, "C66": 214}}, "structure_in_PBEsol": {"point_group_within_0.04_Å": "-6m2", "in_words": "One Rh has 12 Ru at 2.64 to 2.70 Å, and lies on a site of Ru, which in the perfect crystal has 12 neighbours at a mean 2.66 Å.", "nearest_atoms_Å": ["Rh 0.00 0.00 0.00", "Ru 1.35 -0.78 2.13", "Ru 1.35 -0.78 -2.13", "Ru 0.00 1.56 2.13", "Ru -1.35 -0.78 2.13", "Ru 0.00 1.56 -2.13", "Ru -1.35 -0.78 -2.13", "Ru -1.35 2.34 0.00", "Ru -2.70 0.00 0.00", "Ru 1.35 -2.33 0.00", "Ru 2.70 0.00 0.00", "Ru -1.35 -2.33 0.00", "Ru 1.35 2.34 0.00"]}, "Bader_charges_and_volumes_in_PBEsol": "Rh -0.21 e and 13.6 Å³", "elastic_dipole_eV": {"PBEsol": [0.2, 0.2, 0.5, 0.0, 0.0, 0.0], "r²SCAN": [0.2, 0.2, 0.6, 0.0, 0.0, 0.0], "RPBE": [0.4, 0.4, 0.7, 0.0, 0.0, 0.0]}, "relaxation_volume_Å3": {"PBEsol": 0.1, "r²SCAN": 0.1, "RPBE": 0.2}, "slopes_of_the_formation_energy": {"meV_per_%_of_biaxial_strain": {"(0 0 1)": {"PBEsol": -1, "r²SCAN": -1, "RPBE": -4}}, "meV_per_%_of_strain_under_uniaxial_stress": {"[1 0 0]": {"PBEsol": 0, "r²SCAN": 0, "RPBE": -1}}}, "agreement_of_the_methods": "Each of the defect's volumes and slopes has 3 methods. All are close to zero in every method.", "series_in_PBEsol": {"hydrostatic_pressure": {"volume_change_%": [-1.5, 0.0, 1.5], "pressure_GPa": [5.41, 0.0, -5.01], "defect": {"change_in_formation_energy_meV": [3, 0, -4], "mean_distance_from_Rh_to_its_12_nearest_Ru_Å": [2.655, 2.669, 2.682]}}, "biaxial_strain_on_(0 0 1)": {"strain_%": [-2.0, -1.0, 0.0, 1.0, 2.0], "stress_GPa": [-16.55, -7.79, 0.0, 6.87, 12.88], "volume_change_per_unit_strain": 1.47, "defect": {"change_in_formation_energy_meV": [-4, -1, 0, -1, -4], "mean_distance_from_Rh_to_its_12_nearest_Ru_Å": [2.641, 2.655, 2.669, 2.682, 2.696]}}, "uniaxial_stress_along_[1 0 0]": {"strain_%": [-1.0, 0.0, 1.0], "stress_GPa": [-5.65, 0.0, 5.15], "volume_change_per_unit_strain": 0.54, "defect": {"change_in_formation_energy_meV": [0, 0, 0], "mean_distance_from_Rh_to_its_12_nearest_Ru_Å": [2.663, 2.669, 2.674]}}}, "run_times": ["PBEsol relaxation, in the DFT code (96 atoms): 39 s on 32 vCPUs (AMD EPYC).", "PBEsol relaxation and search for lower states of the perfect supercell, in the DFT code (96 atoms): 78 s on 32 vCPUs (AMD EPYC).", "PBEsol relaxation and search for lower states, in the DFT code (96 atoms): 352 s on 32 vCPUs (AMD EPYC).", "PBEsol relaxations and searches for lower states under strain of the perfect supercell, in the DFT code, 3 runs (96 atoms): 152 to 347 s each on 32 vCPUs (AMD EPYC).", "PBEsol relaxations and searches for lower states under strain, in the DFT code, 3 runs (96 atoms): 726 to 1,407 s each on 32 vCPUs (AMD EPYC).", "r²SCAN relaxation and search for lower states of the perfect supercell, in the DFT code (96 atoms): 107 s on 32 vCPUs (AMD EPYC).", "r²SCAN relaxation and search for lower states, in the DFT code (96 atoms): 615 s on 32 vCPUs (AMD EPYC).", "RPBE relaxation and search for lower states of the perfect supercell, in the DFT code (96 atoms): 71 s on 32 vCPUs (AMD EPYC).", "RPBE relaxation and search for lower states, in the DFT code (96 atoms): 379 s on 32 vCPUs (AMD EPYC)."]}